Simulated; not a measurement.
{"formula": "K3VTe2Se2", "space_group": "Fmm2", "property": "relaxed structure and formation energy", "method": {"name": "r²SCAN+rVV10", "program": "dft"}, "notes": ["A learned potential took the relaxation's first steps, and DFT finished it. No distortion of lower symmetry was looked for, except any that an order of spins or orbitals brings, so the crystal may be unstable against one.", "The values with spin–orbit coupling rest on a further run, with no atom moved. All the others leave it out.", "The hull is built from a list of measured and predicted phases of these elements, in the same method. Most of those were relaxed by a learned potential and then loosely by DFT, which in a few left the potential's cell as it was.", "In our tests the cohesive energies of 22 transition metals missed by 0.4 eV per atom on average, and a compound carries its elements' errors in proportion.", "A label such as K1 counts that element's sites, in the structure's order.", "The formation energy is relative to bcc K, bcc V, trigonal Te and trigonal Se.", "Our list of phases has no other structure of this formula, so none was compared.", "Without spin–orbit coupling, a narrow gap in r²SCAN+rVV10 of a compound of Sb, Te, Hg or Tl can be too wide as well as too narrow."], "structure": {"cell": {"a": 10.63, "b": 12.213, "c": 8.358}, "sites": [["K", "4a", 0, 0, 0], ["K", "8b", 0.25, 0.25, 0.0908], ["V", "4a", 0, 0, 0.5177], ["Te", "8c", 0, 0.172, 0.3466], ["Se", "8d", 0.1732, 0, 0.6734]], "relaxed_in": "r²SCAN+rVV10", "before_relaxation": {"source": "a calculated one from the Open Quantum Materials Database", "space_group": "Fmm2", "cell": {"a": 11.025, "b": 12.356, "c": 8.457}, "sites": [["K", "4a", 0, 0, 0], ["K", "8b", 0.25, 0.25, 0.085], ["V", "4a", 0, 0, 0.5164], ["Te", "8c", 0, 0.1711, 0.3467], ["Se", "8d", 0.168, 0, 0.6717]]}}, "values": {"formation_energy_eV_per_atom": -1.053, "energy_above_hull_meV_per_atom": 50, "cohesive_energy_eV_per_atom": 3.32, "band_gap_eV": 0.92, "gap_is_direct": true, "least_direct_gap_eV": 0.92, "density_g_per_cm3": 3.56, "volume_Å3_per_atom": 33.91, "magnetic_order": "none", "formation_energy_with_spin_orbit_eV_per_atom": -1.051, "band_gap_with_spin_orbit_eV": 0.84, "least_direct_gap_with_spin_orbit_eV": 0.84, "dimensions_of_bonding": 3, "is_polar": true, "nearest_neighbours_Å": {"V–Se": 2.25, "V–Te": 2.54, "K–Se": 3.24}, "neighbours": {"K1": "4 Se (2 at 3.29 and 2 at 3.76 Å), 4 Te (2 at 3.58 and 2 at 4.21 Å), 1 V at 4.03 Å and 4 K at 4.12 Å [KSe₄Te₄ triangular dodecahedron]", "K2": "2 Se at 3.24 Å and 4 Te (2 at 3.48 and 2 at 3.54 Å)", "V": "2 Se at 2.25 Å (109° apart) and 2 Te at 2.54 Å [VSe₂Te₂ tetrahedron]", "Te": "1 V at 2.54 Å and 6 K (5 at 3.48 to 3.58 and 1 at 4.21 Å)", "Se": "1 V at 2.25 Å and 4 K (2 at 3.24, 1 at 3.29 and 1 at 3.76 Å)"}, "lowest_mixture_of_other_formulas": [{"formula": "K2Te2", "space_group": "Pbam", "share_of_atoms": 0.406, "formation_energy_eV_per_atom": -1.014, "structure_is_by_analogy": true}, {"formula": "K3VSe4", "space_group": "Pnma", "share_of_atoms": 0.25, "formation_energy_eV_per_atom": -1.254, "structure_is_from": "Alexandria"}, {"formula": "V3Se4", "space_group": "C2/m", "share_of_atoms": 0.219, "formation_energy_eV_per_atom": -1.055, "structure_is_from": "the Materials Project"}, {"formula": "K5Te3", "space_group": "I4/m", "share_of_atoms": 0.125, "formation_energy_eV_per_atom": -1.177, "structure_is_from": "the Materials Project"}], "energy_above_that_mixture_meV_per_atom": 50}, "notes_on_the_results": {"notes": ["No moments survive from a start with parallel spins.", "The band gap is direct, at the zone-boundary point k = (0, 0, 1). Here k is in the reciprocal axes of the conventional cell."], "on_the_method": {"known_error": "On compounds with a large volume per atom in our tests, it missed measured formation enthalpies by 0.06 eV per atom and volumes by 1.7% on average. Its competing phases and elements may have used any of our builds. Put on one zero, their energies agreed within 0.13 meV per atom in nine of ten, but about one magnetic run in fifty ended in another state."}}, "run_times": {"relaxation_and_ground_state": ["The learned potential PET-OMat, first guess at the structure, which DFT may not use (8 atoms): 8 s on 4 vCPUs (Intel Xeon).", "r²SCAN+rVV10 single point, 3 runs (8 atoms): from 15 s (45 k-points) to 35 s (189 k-points) on 4 vCPUs (Intel Xeon), summing to 76 s.", "r²SCAN+rVV10 relaxation (8 atoms, 45 k-points, 7 steps): 39 s on 4 vCPUs (Intel Xeon).", "r²SCAN+rVV10 single point with band energies (8 atoms, 105 k-points, bands at 96 k-points): 17 s on 16 vCPUs (Intel Xeon).", "r²SCAN+rVV10 single point with band energies (8 atoms, 105 k-points, bands at 4 k-points): 22 s on 4 vCPUs (Intel Xeon).", "r²SCAN+rVV10+SOC single point with band energies (8 atoms, 45 k-points, bands at 8 k-points): 12 s on 16 vCPUs (Intel Xeon).", "Together these used 17 vCPU-minutes."]}}